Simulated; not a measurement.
{"material": "amorphous SiO₂/largely crystalline HfO₂ with an oxide layer of 75% V and 25% Sr", "family": "dipole layers between amorphous silica and largely crystalline hafnia", "design": {"dopant": "V", "codopant": "Sr", "share": 25}, "added_cations_1e14_per_cm2": {"Sr": 1.81, "V": 5.44}, "method": "Learned potentials made this structure. NEP89 quenched the two films, and PET-MAD relaxed them, and then, with every mass set to 25 u, melted the middle of the stack at 5000 K, held it at 3200 K for 4.5 ps, cooled it to 1400 K in 9 ps and then to 100 K, and relaxed it. r²SCAN at 500 eV (PAW, Γ point, dipole correction) then relaxed it for up to 12 steps, towards 0.12 eV/Å. Atoms tagged 0 stayed where the potentials put them, and those tagged 2 moved as one body. The undoped stacks' and crystalline oxides' values were calculated beforehand in the DFT code, with the same PAW files. A threshold shift is the vacuum step of a blank, which is the same stack with a layer of HfO₂, less this stack's.", "check_against_measurements": "This method missed its check: for six elements, differences between mean shifts were 0.32 V off, where 0.25 was allowed and predicting no change gives 0.44. That supports a large change's direction, and not its size. The other quantities are unchecked. Measured with Sr alone, in other stacks: the most negative of five caps of unknown dose (Kirsch et al., Applied Physics Letters, 2008), whose shifts were 0.25 to 0.6 V in size (Sivasubramani et al., VLSI Symposium 2007). No measured shift was compared for V.", "limits": "There is no silicon channel, gate metal or fixed charge, and the layer was put at the interface by hand. The potentials have no explicit long-range electrostatics. PET-MAD's energies favour large dipoles more than r²SCAN's do, so it probably exaggerates differences between layers. The slab's free faces can set its gap. The melt's height is fixed by an assumed volume for each oxide, which the added thickness mostly repeats.", "note": "This is one small glass. Its step scatters from glass to glass by 0.6 to 1.2 V, depending on the layer, so only the mean of many is a prediction. A state's shares are as the DFT code divides it among the atoms, and another division would give other shares.", "zero_of_the_shifts": "The blank only adds HfO₂ to HfO₂, which should shift nothing, yet its vacuum step lies 0.26 ± 0.05 V from that of the stack with no layer, for an unknown cause. So the zero of these shifts is unsure by about that much, and those from the blank were mostly more negative than the measured ones.", "threshold_shift_of_all_cells_V": {"mean": -0.378, "standard_error": 0.071, "cells": 126, "mean_from_the_stack_with_no_layer": -0.111}, "r2SCAN": {"vacuum_step_hafnia_less_silica_eV": -1.912, "slab_gap_eV": 2.632, "highest_filled_state_shares": {"O": 0.95, "Si": 0.0, "Hf": 0.03, "V": 0.02, "Sr": 0.0}, "lowest_empty_state_shares": {"O": 0.27, "Si": 0.01, "Hf": 0.0, "V": 0.72, "Sr": 0.0}, "threshold_shift_V": 0.937, "largest_force_left_eV_per_angstrom": 0.066, "dopants": {"Sr": {"effective_coordination_number": 5.62, "oxygen_bond_angstrom": 2.541, "share_of_its_oxygens_on_Si": 0.4, "share_of_its_oxygens_on_Hf": 0.3}, "V": {"effective_coordination_number": 3.75, "oxygen_bond_angstrom": 1.712, "share_of_its_oxygens_on_Si": 0.19, "share_of_its_oxygens_on_Hf": 0.33}}, "Si_O_Si_bridges": 44, "oxygens_on_one_Si": 8, "O_O_bonds": 0}, "structure_from_the_learned_potentials": {"cell_angstrom": [10.5, 10.5, 30.0], "elements": "O O O O O O Si O Si Si Si O O O O O Si Si Si O O O O O O Si Si Si O O O Si O O O O Si O O O O Si O O O O Si Si O O Si Si O O Si O O O O O Si Si Si Si O O O Si O O O Si O O Hf O O Hf O Hf O O O Hf O Hf O O O O Hf O Hf Hf Hf Hf O O O O O O Hf O O O Hf O Hf O O O O Hf O O Hf Hf O O O Hf O O Hf O Hf O O O Hf Hf O O O Hf Hf O O O O Hf O O V O O V V V O O V O O Sr O O O V O O O O O O O O Sr", "tags": "1011100110110100010100100110001000010111100100001000111100111110010101012111221222212211122121112112112221111211222212122112211221112212211122211111111111111111111111111", "positions_angstrom": [[8.065, 2.625, 10.08], [5.072, 6.774, 6.641], [5.481, 6.209, 10.176], [8.441, 4.487, 12.066], [0.076, 6.154, 11.997], [7.881, 7.636, 6.303], [1.552, 8.604, 6.646], [6.23, 8.538, 10.91], [4.052, 5.455, 10.045], [4.148, 9.952, 6.478], [9.874, 1.104, 13.436], [1.581, 8.231, 11.995], [2.979, 3.093, 6.548], [3.99, 2.17, 12.639], [3.766, 5.393, 8.37], [9.77, 1.144, 8.735], [4.413, 2.364, 6.779], [6.79, 9.932, 11.462], [8.202, 1.289, 9.139], [4.313, 4.02, 10.773], [1.189, 4.68, 8.13], [5.832, 3.13, 6.471], [2.64, 10.468, 12.42], [2.469, 7.542, 7.51], [9.342, 5.638, 5.582], [1.431, 6.808, 11.282], [4.009, 0.692, 11.968], [9.357, 4.074, 6.029], [6.7, 7.83, 8.495], [0.802, 9.751, 7.509], [1.01, 6.894, 9.74], [0.252, 5.694, 8.991], [4.373, 0.968, 5.931], [9.897, 6.681, 7.99], [2.63, 5.498, 6.047], [8.105, 6.708, 10.636], [3.447, 0.871, 8.932], [3.076, 10.188, 15.723], [0.861, 10.018, 10.209], [6.372, 2.962, 12.068], [7.759, 8.26, 16.052], [7.42, 2.819, 6.751], [1.883, 1.278, 8.749], [4.673, 4.452, 13.56], [0.444, 3.66, 5.941], [4.423, 2.023, 8.368], [1.805, 4.212, 6.673], [0.62, 0.262, 8.749], [7.75, 9.642, 12.748], [3.784, 10.035, 8.071], [9.432, 7.019, 6.45], [6.34, 7.835, 6.917], [4.835, 8.508, 17.101], [9.827, 4.839, 9.956], [6.682, 7.278, 10.031], [2.908, 6.096, 11.075], [8.34, 2.939, 5.343], [7.462, 1.465, 7.684], [5.783, 8.123, 13.99], [3.908, 0.652, 10.399], [4.858, 3.561, 12.254], [9.199, 5.631, 11.238], [2.728, 3.848, 17.48], [3.541, 6.37, 7.096], [8.438, 3.956, 7.427], [7.532, 0.153, 10.156], [2.795, 9.296, 5.773], [7.934, 2.994, 11.665], [5.598, 9.187, 6.353], [0.036, 10.37, 12.634], [0.24, 7.899, 5.906], [1.281, 9.804, 11.78], [7.767, 3.041, 22.639], [2.23, 6.995, 16.178], [2.309, 6.578, 20.514], [8.137, 1.159, 17.378], [7.766, 10.042, 22.639], [3.928, 1.287, 23.136], [10.072, 3.46, 16.099], [1.263, 6.536, 24.231], [7.81, 1.289, 24.596], [10.295, 6.538, 22.837], [10.294, 3.038, 22.839], [7.5, 3.069, 20.498], [2.558, 4.787, 24.607], [1.263, 3.036, 24.232], [1.16, 8.248, 20.84], [3.681, 6.572, 19.077], [8.826, 1.297, 20.862], [7.81, 4.789, 24.594], [6.517, 3.036, 24.226], [3.705, 8.353, 20.927], [9.18, 4.788, 23.124], [2.214, 3.17, 20.591], [4.989, 4.905, 19.201], [7.42, 10.052, 20.553], [0.117, 1.287, 24.652], [1.124, 4.917, 20.743], [0.619, 10.36, 19.61], [5.371, 1.286, 24.657], [5.934, 3.071, 19.003], [3.294, 9.931, 18.749], [1.263, 10.036, 24.232], [0.116, 4.788, 24.653], [2.517, 6.54, 22.65], [6.197, 6.495, 18.844], [10.2, 4.715, 19.27], [8.951, 4.74, 21.009], [4.903, 1.37, 19.288], [10.293, 10.036, 22.84], [0.592, 2.603, 19.717], [3.388, 1.296, 20.857], [5.041, 10.037, 22.844], [6.517, 6.536, 24.225], [2.558, 1.29, 24.608], [5.37, 8.286, 24.657], [5.024, 8.166, 19.205], [9.18, 1.287, 23.124], [1.367, 4.559, 17.931], [2.515, 3.041, 22.648], [7.768, 6.541, 22.639], [7.604, 6.506, 20.494], [0.263, 8.552, 17.328], [2.558, 8.289, 24.606], [3.93, 8.286, 23.134], [8.918, 8.276, 21.039], [10.162, 8.427, 19.398], [5.37, 4.787, 24.657], [7.809, 8.288, 24.593], [8.799, 3.233, 18.926], [2.303, 9.928, 20.539], [9.706, 1.25, 18.824], [0.116, 8.286, 24.654], [5.041, 3.037, 22.844], [0.966, 6.75, 18.883], [6.517, 10.036, 24.226], [9.181, 8.287, 23.123], [8.711, 9.862, 19.034], [6.413, 4.83, 20.733], [6.432, 8.195, 20.708], [5.042, 6.536, 22.842], [3.928, 4.786, 23.135], [2.515, 10.043, 22.65], [3.687, 4.746, 20.902], [0.843, 6.996, 17.034], [3.279, 2.984, 18.83], [8.858, 1.942, 12.494], [7.689, 1.073, 15.756], [8.356, 6.738, 15.533], [0.658, 2.336, 15.861], [6.555, 10.322, 15.187], [4.122, 4.634, 17.172], [3.967, 10.008, 17.031], [6.996, 2.475, 15.31], [9.045, 6.49, 19.093], [4.573, 2.359, 15.114], [9.984, 6.237, 16.206], [7.124, 5.686, 15.753], [5.848, 10.07, 19.196], [7.185, 8.837, 14.288], [0.386, 1.206, 17.11], [8.317, 7.29, 13.908], [2.383, 2.937, 16.174], [0.604, 1.947, 14.104], [5.507, 0.135, 12.209], [9.094, 0.613, 14.78], [4.815, 1.04, 17.224], [6.297, 1.362, 20.811], [4.664, 6.293, 15.313]]}, "structure_after_r2SCAN": {"cell_angstrom": [10.5, 10.5, 30.0], "elements": "O O O O O O Si O Si Si Si O O O O O Si Si Si O O O O O O Si Si Si O O O Si O O O O Si O O O O Si O O O O Si Si O O Si Si O O Si O O O O O Si Si Si Si O O O Si O O O Si O O Hf O O Hf O Hf O O O Hf O Hf O O O O Hf O Hf Hf Hf Hf O O O O O O Hf O O O Hf O Hf O O O O Hf O O Hf Hf O O O Hf O O Hf O Hf O O O Hf Hf O O O Hf Hf O O O O Hf O O V O O V V V O O V O O Sr O O O V O O O O O O O O Sr", "tags": "1011100110110100010100100110001000010111100100001000111100111110010101012111221222212211122121112112112221111211222212122112211221112212211122211111111111111111111111111", "positions_angstrom": [[8.074, 2.642, 10.044], [5.072, 6.774, 6.641], [5.463, 6.23, 10.185], [8.432, 4.477, 12.054], [0.075, 6.143, 11.992], [7.881, 7.636, 6.303], [1.552, 8.604, 6.646], [6.239, 8.541, 10.909], [4.064, 5.434, 10.024], [4.148, 9.952, 6.478], [9.955, 1.065, 13.309], [1.654, 8.184, 11.971], [2.979, 3.093, 6.548], [3.998, 2.175, 12.577], [3.766, 5.393, 8.37], [9.77, 1.144, 8.735], [4.413, 2.364, 6.779], [6.785, 9.945, 11.442], [8.202, 1.289, 9.139], [4.38, 3.98, 10.681], [1.189, 4.68, 8.13], [5.832, 3.13, 6.471], [2.643, 10.452, 12.383], [2.469, 7.542, 7.51], [9.342, 5.638, 5.582], [1.443, 6.761, 11.275], [4.012, 0.679, 11.95], [9.357, 4.074, 6.029], [6.7, 7.83, 8.495], [0.802, 9.751, 7.509], [1.018, 6.885, 9.739], [0.252, 5.694, 8.991], [4.373, 0.968, 5.931], [9.897, 6.681, 7.99], [2.63, 5.498, 6.047], [8.097, 6.7, 10.626], [3.447, 0.871, 8.932], [3.228, 10.135, 15.483], [0.897, 9.97, 10.171], [6.406, 2.877, 12.04], [7.885, 8.272, 15.937], [7.42, 2.819, 6.751], [1.883, 1.278, 8.749], [4.763, 4.468, 13.434], [0.444, 3.66, 5.941], [4.423, 2.023, 8.368], [1.805, 4.212, 6.673], [0.62, 0.262, 8.749], [7.8, 9.685, 12.688], [3.784, 10.035, 8.071], [9.432, 7.019, 6.45], [6.34, 7.835, 6.917], [4.976, 8.47, 16.867], [9.825, 4.842, 9.954], [6.676, 7.278, 10.03], [2.893, 6.002, 11.063], [8.34, 2.939, 5.343], [7.462, 1.465, 7.684], [5.853, 8.176, 13.93], [3.939, 0.626, 10.381], [4.905, 3.53, 12.16], [9.19, 5.628, 11.234], [2.873, 3.78, 17.254], [3.541, 6.37, 7.096], [8.438, 3.956, 7.427], [7.519, 0.164, 10.14], [2.795, 9.296, 5.773], [7.964, 2.978, 11.632], [5.598, 9.187, 6.353], [0.037, 10.271, 12.556], [0.24, 7.899, 5.906], [1.317, 9.746, 11.735], [7.896, 3.029, 22.386], [2.349, 6.952, 15.908], [2.453, 6.561, 20.254], [8.211, 1.176, 17.282], [7.896, 10.03, 22.387], [4.058, 1.276, 22.884], [10.258, 3.517, 15.793], [1.392, 6.524, 23.979], [7.94, 1.278, 24.344], [10.424, 6.526, 22.585], [10.423, 3.026, 22.587], [7.638, 3.063, 20.245], [2.687, 4.775, 24.355], [1.392, 3.024, 23.979], [1.307, 8.226, 20.574], [3.832, 6.564, 18.822], [8.961, 1.287, 20.62], [7.939, 4.777, 24.342], [6.647, 3.024, 23.973], [3.844, 8.34, 20.683], [9.31, 4.776, 22.871], [2.358, 3.162, 20.346], [5.152, 4.911, 18.962], [7.562, 10.043, 20.299], [0.246, 1.275, 24.399], [1.272, 4.914, 20.501], [0.775, 10.35, 19.372], [5.5, 1.274, 24.404], [6.07, 3.068, 18.76], [3.437, 9.88, 18.499], [1.393, 10.024, 23.979], [0.246, 4.776, 24.401], [2.646, 6.528, 22.397], [6.353, 6.495, 18.606], [10.338, 4.695, 19.034], [9.086, 4.734, 20.759], [5.047, 1.363, 19.056], [10.422, 10.025, 22.588], [0.708, 2.587, 19.549], [3.535, 1.272, 20.625], [5.17, 10.025, 22.592], [6.646, 6.524, 23.972], [2.687, 1.278, 24.356], [5.499, 8.274, 24.404], [5.168, 8.165, 18.972], [9.31, 1.275, 22.872], [1.521, 4.478, 17.737], [2.645, 3.03, 22.396], [7.897, 6.529, 22.386], [7.749, 6.505, 20.245], [0.425, 8.565, 17.078], [2.687, 8.277, 24.353], [4.059, 8.275, 22.882], [9.059, 8.261, 20.786], [10.31, 8.411, 19.153], [5.5, 4.775, 24.404], [7.939, 8.276, 24.341], [8.948, 3.237, 18.682], [2.452, 9.913, 20.291], [9.867, 1.24, 18.617], [0.245, 8.274, 24.401], [5.171, 3.025, 22.592], [1.131, 6.726, 18.604], [6.647, 10.024, 23.974], [9.31, 8.275, 22.871], [8.872, 9.839, 18.8], [6.555, 4.826, 20.492], [6.571, 8.191, 20.472], [5.171, 6.524, 22.59], [4.058, 4.774, 22.883], [2.645, 10.031, 22.397], [3.83, 4.726, 20.634], [0.972, 7.002, 16.783], [3.397, 2.881, 18.577], [8.926, 1.917, 12.4], [7.826, 1.099, 15.65], [8.453, 6.741, 15.385], [0.8, 2.346, 15.605], [6.668, 10.372, 15.117], [4.262, 4.578, 16.962], [4.132, 9.981, 16.79], [7.189, 2.517, 15.172], [9.202, 6.487, 18.85], [4.799, 2.422, 14.978], [10.094, 6.233, 15.996], [7.233, 5.687, 15.623], [5.995, 10.062, 18.948], [7.27, 8.856, 14.215], [0.514, 1.27, 16.901], [8.37, 7.311, 13.765], [2.534, 2.914, 15.917], [0.732, 1.906, 13.867], [5.505, 0.119, 12.217], [9.237, 0.62, 14.7], [4.935, 1.032, 17.007], [6.44, 1.356, 20.566], [4.734, 6.304, 15.142]]}, "run_times": ["melt and quench of 2 cells with the learned potential PET-MAD, 64 runs (169 atoms): 2,301 to 7,429 s each on 4 vCPUs (AMD EPYC, Intel Xeon).", "r²SCAN relaxation, 128 runs (169 atoms): 111 to 795 s each on 16 vCPUs (AMD EPYC, Intel Xeon).", "HSE06 single point, 4 runs (169 atoms): 723 to 1,147 s each on 16 vCPUs (AMD EPYC, Intel Xeon)."]}